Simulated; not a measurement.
{"formula": "La2O2Te", "space_group": "I4/mmm", "property": "vacancy", "of": {"defect": "O vacancy", "charge": 0}, "method": {"name": "r²SCAN supercell, relaxed in a fixed cell", "program": "dft", "known_error": "In 25 pure metals the vacancy's energy was 0.3 eV from the measured one on average and up to 1.1 eV off, and O's in twelve oxides 0.8 eV and up to 1.9; no alloy or metallic compound was checked, and of magnetic compounds only two oxides, whose O vacancies were 0.3 and 0.9 eV too high."}, "notes": ["It is in a supercell of 60 atoms that repeats every 11.7 Å.", "In the compound the chemical potential of O is at most its element's, and wherever it is lower, the vacancy costs less by as much.", "Only the neutral defect was calculated, though in a crystal with a gap a charged one may cost less.", "The values leave out spin–orbit coupling.", "The remaining notes are on the crystal's structure and ground state.", "The gap in r²SCAN is typically 20 to 30% too narrow, by our tests.", "With spin–orbit coupling a gap in r²SCAN is usually too narrow, so it needn't be nearer the real one than the gap without."], "structure": {"cell": {"a": 4.131, "c": 13.159}, "sites": [["La", "4e", 0, 0, 0.3409], ["O", "4d", 0, 0.5, 0.25], ["Te", "2a", 0, 0, 0]], "relaxed_in": "r²SCAN", "starting_structure": "a measured one from the Crystallography Open Database"}, "values": {"formation_energy_with_its_atom_put_in_its_element_eV": 6.8, "the_same_with_no_atom_moved_eV": 6.9, "element_as": "O₂ molecules", "change_of_net_moment_muB": 0.0}, "ground_state": {"method": "r²SCAN", "program": "dft", "energy_above_hull_meV_per_atom": 0, "magnetic_order": "none"}, "notes_on_the_results": {"notes": ["Relaxing moves the nearest atoms: 4 La by 0.06 Å outwards.", "The crystal's gap in r²SCAN is 2.46 eV, and the vacancy leaves 2.0 electrons in it, about 1.7 eV above the valence band.", "A learned potential (PET-OMat) gave DFT its first guess, and found no other low minimum by pushing the atoms around this vacancy."]}, "run_times": {"this_property": ["The learned potential PET-OMat, relaxations of a supercell with a vacancy (59 atoms, 1 defect position): 24 s on 16 vCPUs (Intel Xeon).", "r²SCAN relaxation in a fixed cell, 2 runs (8 k-points): 28 s (59 atoms, 5 steps) and 38 s (60 atoms, 4 steps) on 16 vCPUs (Intel Xeon).", "r²SCAN single point, 3 runs (59 atoms): from 32 s (16 k-points) to 50 s (8 k-points, spin-polarised) on 16 vCPUs (Intel Xeon), summing to 2.0 min.", "r²SCAN single point, 3 runs: from 3 s (5 atoms, 96 k-points) to 96 s (59 atoms, 8 k-points) on 4 vCPUs, summing to 1.7 min.", "Together these used 63 vCPU-minutes.", "Its runs, timed or not, include those on the perfect crystal, but not any shared ones behind its element's energy."]}}